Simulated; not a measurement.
{"formula": "HoSe2", "space_group": "P4/nmm", "property": "Bader charges", "method": {"name": "r²SCAN, with Bader's analysis of the density", "program": "our DFT code", "known_error": "In our tests on ten compounds of lanthanides with 4f in the core, our DFT code's charge on the lanthanide was 0.03 to 0.08 e higher than VASP's, and no other element's differed by more."}, "notes": ["Sites are numbered by element in the order of the structure's list, and are given only where an element's atoms differ by 0.05 e or more.", "A Bader charge is not an oxidation state: in a salt it's usually smaller, and in an alloy it also counts how the atoms share the space.", "Our own script averages the atoms' charges, and gives any maximum of the density on a bond between two like atoms of a non-metal or metalloid to those atoms.", "Electrons between the atoms, as in an electride, count as an atom's unless the density has a maximum there.", "The remaining notes are on the crystal's structure and ground state.", "A real form can lie above another if it is made at high pressure or temperature. DFT can also misrank two forms, as r²SCAN puts rutile above anatase, and hcp Co above bcc.", "Ho is calculated as trivalent, with its 4f electrons held in the core, so their moment and levels are left out. Its PAW file is pslibrary's, regenerated with an added f projector that was set by agreement with VASP."], "structure": {"origin_choice": 2, "cell": {"a": 4.048, "c": 8.239}, "sites": [["Ho", "2c", 0.25, 0.25, 0.2731], ["Se", "2a", 0.75, 0.25, 0], ["Se", "2c", 0.25, 0.25, 0.6303]], "relaxed_in": "r²SCAN", "starting_structure": "a calculated one from the Materials Project"}, "values": {"mean_charges_e": {"Ho": 1.89, "Se": -0.94}, "charges_of_unlike_sites_e": {"Se1": -0.63, "Se2": -1.25}, "mean_basin_volumes_Å3": {"Ho": 15.4, "Se": 26.0}}, "ground_state": {"method": "r²SCAN", "program": "our DFT code", "energy_above_hull_meV_per_atom": 49, "magnetic_order_without_4f_moments": "none"}, "notes_on_the_results": {"notes": ["The remaining notes are on the crystal's structure and ground state.", "Another structure of this formula, one built by analogy with a form of PmSe₂, in space group P2_1/c, lies 17 meV per atom below the crystal."]}, "run_times": {"this_property": ["Our DFT code, r²SCAN single point with Bader charges (6 atoms, 648 k-points): 18 s on 4 vCPUs (AMD EPYC)."]}}